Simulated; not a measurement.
{"formula": "SrCrO4", "space_group": "P2_1/c", "property": "surface energy and band edges", "of": {"face": "(0 1 0)", "termination": "half a plane of O, with O at 0.72 Å, SrCrO at 1.16 Å, O at 1.59 Å, O at 2.03 Å, SrCrO at 2.47 Å, O at 2.91 Å, 2 O at 3.66 Å and O at 4.42 Å beneath it as cut"}, "method": {"name": "r²SCAN on a slab, with HSE06 for the band edges that are marked so", "program": "dft", "known_error": "In our tests on ten faces, ionisation energies were on average 0.4 eV off in HSE06 and 0.8 in r²SCAN, and up to 1.1 and 1.7 too low (MgO), and seven faces' affinities 0.3 and 0.4 eV off on average, and up to 0.9 and 1.2; the surface energy is untested."}, "notes": ["The cut leaves half of one plane on each side, and a face that ends in a whole plane can have very different values.", "The cut breaks 12.9 Sr–O (2.58 to 2.63 Å) bonds per nm², for the two new faces together.", "The slab is bare and stoichiometric. A learned potential (PET-OMat) chose its cut and starting positions, from which r²SCAN relaxed it, with its middle held. A reconstruction may have been missed.", "The remaining notes are on the crystal's structure and ground state.", "In a chromate or an alkali metal's vanadate, the gap in r²SCAN can be too wide, as four were by 15 to 23% in our tests."], "values": {"surface_energy_J_per_m2": 0.38, "ionisation_energy_eV": 7.58, "electron_affinity_eV": 4.45, "ionisation_energy_hse06_eV": 8.32, "electron_affinity_hse06_eV": 4.04, "gap_at_face_eV": 3.12, "tensile_surface_stress_averaged_over_directions_N_per_m": 0.9, "outer_atoms_move_out_from_slab_middle_A": {"O": -0.07}}, "structure": {"cell": {"a": 6.734, "b": 7.392, "c": 8.595, "beta": 126.57}, "sites": [["Sr", "4e", 0.1709, 0.1578, 0.2731], ["Cr", "4e", 0.3119, 0.6652, 0.1971], ["O", "4e", 0.1199, 0.6618, 0.6197], ["O", "4e", 0.2003, 0.5046, 0.2568], ["O", "4e", 0.33, 0.6019, 0.0238], ["O", "4e", 0.4071, 0.2202, 0.1217]], "relaxed_in": "r²SCAN", "starting_structure": "a measured one from the Crystallography Open Database", "slab": {"atoms": 72, "thickness_A": 22.2, "surface_cell": {"a": 6.73, "b": 7.09, "gamma": 76.8}}}, "ground_state": {"method": "r²SCAN", "program": "dft", "energy_above_hull_meV_per_atom": 0, "magnetic_order": "none"}, "run_times": {"this_property": ["The learned potential PET-OMat, first guess at the structure, which DFT may not use (24 atoms): 12 s on 4 vCPUs (Intel Xeon).", "The learned potential PET-OMat, screening and relaxations of candidate slabs, 3 runs (at most 128 atoms): from 3.0 min (1 face) to 11 min (16 faces) on 16 vCPUs (AMD EPYC), summing to 18 min.", "r²SCAN relaxation in a fixed cell (72 atoms, 6 k-points, cell with vacuum, 6 steps): 4 s on one H100 GPU.", "r²SCAN relaxation in a fixed cell (48 atoms, 9 k-points, cell with vacuum, 7 steps): 18 s on 16 vCPUs (AMD EPYC).", "r²SCAN relaxation in a fixed cell (48 atoms, 9 k-points, cell with vacuum, 6 steps): 59 s on 4 vCPUs (Intel Xeon 6975P-C).", "r²SCAN single point (72 atoms, 6 k-points, cell with vacuum): 4 s on one H100 GPU.", "r²SCAN single point, 5 runs: from 9 s (24 atoms, 36 k-points) to 2.2 min (48 atoms, 9 k-points, cell with vacuum) on 4 vCPUs (Intel Xeon), summing to 3.4 min.", "r²SCAN relaxation in a fixed cell, 3 runs (cell with vacuum): from 54 s (72 atoms, 9 k-points, 6 steps) to 83 s (96 atoms, 6 k-points, 5 steps) on 16 vCPUs (Intel Xeon), summing to 3.2 min.", "r²SCAN single point, 6 runs (cell with vacuum): from 18 s (48 atoms, 4 k-points) to 49 s (96 atoms, 6 k-points) on 16 vCPUs (Intel Xeon), summing to 3.1 min.", "r²SCAN single point with band energies, 3 runs (cell with vacuum): from 59 s (72 atoms, 9 k-points, bands at 20 k-points) to 2.0 min (96 atoms, 6 k-points, bands at 17 k-points) on 16 vCPUs (Intel Xeon), summing to 4.3 min.", "r²SCAN single point with band energies, 2 runs (24 atoms, bands at 1 k-point): 14 s (20 k-points) and 27 s (3×3×3 k-mesh) on 4 vCPUs (Intel Xeon).", "HSE06 single point with band energies (24 atoms, 20 k-points, bands at 5 k-points): 38 s on 16 vCPUs (Intel Xeon).", "HSE06 single point, 3 runs (4 k-points, cell with vacuum): from 61 s (48 atoms) to 3.1 min (72 atoms) on 16 vCPUs (Intel Xeon), summing to 5.9 min.", "Together these used 9.8 vCPU-hours and 8 s of an H100.", "These runs were for 3 cuts of its faces together."]}}